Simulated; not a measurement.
{"formula": "BeO", "space_group": "F-43m", "property": "Seebeck coefficient against doping and temperature", "of": {"carriers": "holes"}, "method": {"name": "Boltzmann equation at a constant relaxation time, on HSE06's bands with spin–orbit coupling, as our own script fitted them to its levels and r²SCAN's", "program": "The DFT code and BoltzTraP2 26.3.1", "known_error": "In our only tests with gaps over 1 eV in r²SCAN, on three oxides and TiCoSb, whose gaps reach 2.2 eV, it fell short of all 14 measured coefficients, typically by a third."}, "notes": ["BoltzTraP2 interpolated the bands from 214 k-points that symmetry leaves distinct, and misses further points near the edges by about 1 meV.", "Each mass is that of one parabolic band with as many holes and the same conductivity or Seebeck coefficient.", "While one sign of carrier conducts, the coefficient depends on how the relaxation time changes with energy, and not on its length. The second set of values has scattering in proportion to the density of states, which in doped crystals missed measurements by more, nearly always falling short, and sometimes had the wrong sign.", "Doping only moves the Fermi level in the static crystal's bands, which is crude at 10²¹ per cm³. Phonon drag and polarons are left out, and whether the crystal can be so doped or so heated isn't calculated.", "The remaining notes are on the crystal's structure and ground state.", "The gap in r²SCAN is typically 20 to 30% too narrow, by our tests."], "caution": "Some of these results are doubtful; see the notes after them.", "values": {"net_doping_per_cm3": [1e+18, 1e+19, 1e+20, 1e+21], "seebeck_coefficient_microvolt_per_K": {"300 K": [688, 490, 296, 124], "600 K": [780, 582, 385, 195], "900 K": [831, 633, 435, 242]}, "seebeck_coefficient_with_scattering_by_density_of_states_microvolt_per_K": {"300 K": [617, 420, 234, 91], "600 K": [727, 529, 334, 155], "900 K": [784, 585, 388, 200]}, "conductivity_over_relaxation_time_1e18_per_ohm_m_s": {"300 K": [0.018, 0.18, 1.8, 19], "600 K": [0.019, 0.19, 1.9, 19], "900 K": [0.018, 0.18, 1.8, 18]}, "fermi_level_below_the_valence_band_top_eV": {"300 K": [-0.13, -0.07, -0.01, 0.08], "600 K": [-0.33, -0.21, -0.09, 0.05], "900 K": [-0.55, -0.37, -0.19, 0.01]}, "conductivity_mass_in_electron_masses": {"300 K": [1.5, 1.5, 1.5, 1.5], "600 K": [1.5, 1.5, 1.5, 1.5], "900 K": [1.5, 1.5, 1.5, 1.5]}, "seebeck_mass_in_electron_masses": {"300 K": [4.5, 4.5, 4.6, 4.7], "600 K": [4.6, 4.6, 4.6, 4.6], "900 K": [4.6, 4.6, 4.6, 4.6]}, "highest_power_factor_over_relaxation_time_1e10_W_per_m_K2_s": {"300 K": 29, "600 K": 71, "900 K": 110}, "doping_at_that_power_factor_per_cm3": {"300 K": 9e+20, "600 K": 1e+21, "900 K": 1e+21}, "seebeck_coefficient_at_that_power_factor_microvolt_per_K": {"300 K": 129, "600 K": 195, "900 K": 242}, "gap_of_these_bands_eV": 8.67}, "structure": {"cell": {"a": 3.796}, "sites": [["Be", "4a", 0, 0, 0], ["O", "4c", 0.25, 0.25, 0.25]], "relaxed_in": "r²SCAN", "starting_structure": "a calculated one from the Alexandria database"}, "ground_state": {"method": "r²SCAN", "program": "dft", "energy_above_hull_meV_per_atom": 7, "magnetic_order": "none"}, "notes_on_the_results": {"notes": ["The bands are r²SCAN's, corrected by a fit to HSE06's own levels at 68 k-points. Near the edges the fit misses a point that is left out of it by about 1 meV, on average.", "The bands have a gap of 8.67 eV, against a gap of 7.77 eV in r²SCAN with spin–orbit coupling.", "Within 0.3 eV of their top, the valence bands have maxima at Γ (one valley, shared by 2 bands) and at Γ (one valley, 0.04 eV lower).", "The highest power factor is sought among the dopings of 10¹⁷ to 10²¹ per cm³ that give the coefficient the carriers' own sign, and leave the Fermi level within 0.5 eV of the gap. At 600 and 900 K it is still rising at one of those limits.", "The remaining notes are on the crystal's structure and ground state.", "The crystal lies 7 meV per atom above another structure of this formula, a measured one (COD 9008861) in space group P6_3mc."]}, "run_times": {"this_property": ["r²SCAN+SOC single point with band energies, 6 runs (2 atoms, 9×9×9 k-mesh): from 4 s (bands at 4 k-points) to 6 s (bands at 101 k-points) on 4 vCPUs (AMD EPYC), summing to 30 s.", "Gaussian-process model of a hybrid's correction to the bands, 3 runs: 2 to 3 s each on 4 vCPUs (AMD EPYC), summing to 7 s.", "HSE06+SOC single point with band energies, 2 runs (2 atoms, 7×7×7 k-mesh, light settings): 5 s (bands at 28 k-points) and 5 s (bands at 20 k-points) on 16 vCPUs (AMD EPYC).", "BoltzTraP2, band interpolation and Boltzmann transport (2 atoms, 8 bands, 214 irreducible k-points): 13 s on 4 vCPUs (AMD EPYC).", "BoltzTraP2, band interpolation and search for valleys (2 atoms, 8 bands, 214 irreducible k-points): 10 s on 4 vCPUs (AMD EPYC).", "Together these used 6.7 vCPU-minutes."]}}